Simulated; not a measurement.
{"conductor": "Ru (hcp)", "grain_boundary": "asymmetric 43° boundary (-6 4 2 11)/(3 -2 -1 -1)", "series": ["Asymmetric high-angle grain boundaries in Ru (hcp)"], "method_of_the_energies": "Plane-wave PAW DFT in our DFT code, at 0 K, without vibrations or spin–orbit coupling. The periodic cell has 220 atoms, and two boundaries about 16 Å apart, which an inversion makes alike. r²SCAN relaxed its atoms (to 0.015 eV/Å, on a coarser mesh, and without the program's test for saddles) and its third vector. The energies are single points on a mesh of 22 k-points in the whole zone, in a single layer along the normal, with a Gaussian smearing of 0.15 eV extrapolated to none, and with the search for lower electronic states on. Those in PBEsol and RPBE are on r²SCAN's structures, scaled evenly to each method's own bulk volume. The plane waves fade out smoothly around 450 eV in r²SCAN, 450 eV in PBEsol and 450 eV in RPBE. The boundary's energy is the excess over the perfect crystal, strained as each grain is, on the same k-points in the plane, so that much of their error cancels.", "method_of_the_resistance": "Landauer transmission at zero bias between two semi-infinite perfect crystals, from plane-wave PAW DFT in our DFT code, in r²SCAN, PBEsol and LAK (the meta-GGA of Lebeda, Aschebrock and Kümmel), all on one structure. The junction's potential comes from a slab of 319 atoms, with about 15 Å or more of each crystal, k-points that span 38 Å or more, a Gaussian smearing of 0.1 eV and no search for lower electronic states. Each crystal's potential comes from a bulk run of its own. The plane waves fade out smoothly around 450 eV in r²SCAN, 360 eV in PBEsol and 570 eV in LAK. The conductance per area, G, is averaged over the electrons' energies at 300 K, with the atoms at rest, and is summed over 58 inequivalent k-points in r²SCAN, on a fixed mesh of 14×8. With G₁ and G₂ the perfect crystals' ballistic conductances, the specific resistance is 1/G − (1/G₁ + 1/G₂)/2, a formula that takes the arriving electrons' directions to be randomised. 1 fΩ m² is 10⁻¹⁵ Ω m². The junction is one boundary of the periodic cell, cut midway to the next on each side, and not relaxed again. The program's second, refined self-consistent run was left out.", "structure_found_by": "Learned potentials only proposed the structures. 2 independent searches, and one more from their best, made 2,267 trials on the learned NEP89 and PET-MAD-XS, many with annealing, that varied the grains' slide and the boundary's number of atoms. The learned PET-MAD ranked the best. r²SCAN relaxed 5 candidates, and this is the lowest that ended soundly, as the relaxation's mesh ranked them. No larger repeat was tried, and the search kept the boundary to a layer about 10 Å thick.", "tests": "These tests began from our usual meshes, which have a single layer of k-points along the normal. We tested one randomly drawn high-angle boundary in each of nine conductors, in r²SCAN. Grains about 1.7 times as thick changed the energy by at most 3%. Outside MoSi2, they changed the resistance by 4% in Cu and by under 2% in the rest. In six, 18 Å of each crystal in place of 11, and a finer sum over k-points, each changed the resistance by under 1%. MoSi2's changed by 7% with a longer slab and by 2% with a finer sum. Searches twice as long, from other seeds, changed the energy by at most 1.9% for eight boundaries in elemental metals and eight in compounds, but two of their resistances by 5 and 9%. For one boundary each in CoAl, RhAl, IrAl, NiSi and NiSi2, 22 Å of each crystal in place of 15 changed the resistance by at most 0.4%, though a crystal's potential had strayed by up to 0.5 eV. On 15 ordered grain boundaries in 11 conductors, 25 Å of each crystal in the slab changed the resistance by at most 0.5%. As a second code, SIESTA with TBtrans repeated 21 of our smaller general boundaries and faults in PBEsol, on the same structures and by the same formula. Of those, 9 had guests, and all were drawn at random. Our DFT code's whole resistance differed from SIESTA's by a median 0.9%, and by at most 19%.", "lab_check": "This method missed its lab check. As a share of what measured polycrystals show for each boundary crossed, which is itself uncertain by up to twofold, the median resistance of three to five clean general boundaries was about 110% in Al, 30% in Cu and 30% in Ni. Against less certain measurements it was about 110% in Ag, 50% in Au and 90% in Mo. In Zn the search gave too few boundaries to compare. Earlier studies by this method missed too, as real boundaries in bulk metals resisted more than the calculated ones. These energies haven't been compared with measurements.", "geometry": {"chosen": "At random, from the boundaries with unlike planes on the two sides that fit a small periodic cell, are turned by over 15° and lie over 10° from a symmetric one. It stands for a general boundary, but isn't a draw from a real film's.", "lower grain": {"plane": "(-6 4 2 11)", "along_x": "[-1 -4 5 0]"}, "upper grain": {"plane": "(3 -2 -1 -1)", "along_x": "[-1 -4 5 0]"}, "disorientation_deg": 43, "that_smallest_equivalent_rotation's_axis_from_the_boundary's_normal_deg": 75, "largest_strain_of_either_grain_in_the_plane_percent": 0.46, "r²SCAN_lattice_constants_A": [2.704, 2.704, 4.262]}, "energy_J_m2": {"r²SCAN": 2.16, "PBEsol": 2.32, "RPBE": 1.98}, "second_code": {"about": "The energy in J/m², from r²SCAN single points without spin in both programs, on the same structures and the same coarser k-points. VASP's cutoff is 600 eV.", "our DFT code": 2.187, "VASP": 2.175, "difference_percent": -0.5}, "resistance": {"r²SCAN": {"specific_resistance_fOhm_m2": 0.814, "conductance_per_fOhm_m2": 0.6991, "perfect_crystal's_ballistic_conductance_per_fOhm_m2": {"lower grain": 1.74, "upper grain": 1.52}, "percent_of_channels_reflected": {"lower grain": 59.8, "upper grain": 54.0}, "percent_that_must_reflect_for_want_of_a_channel_at_the_same_wavevector_of_this_cell": {"lower grain": 13.0, "upper grain": 0.0}, "change_in_the_resistance_on_every_other_k_point_percent": -0.8}, "PBEsol": {"specific_resistance_fOhm_m2": 0.814, "conductance_per_fOhm_m2": 0.6978, "perfect_crystal's_ballistic_conductance_per_fOhm_m2": {"lower grain": 1.73, "upper grain": 1.51}, "percent_of_channels_reflected": {"lower grain": 59.7, "upper grain": 53.9}, "percent_that_must_reflect_for_want_of_a_channel_at_the_same_wavevector_of_this_cell": {"lower grain": 13.0, "upper grain": 0.0}, "change_in_the_resistance_on_every_other_k_point_percent": -0.9}, "LAK": {"specific_resistance_fOhm_m2": 0.823, "conductance_per_fOhm_m2": 0.6951, "perfect_crystal's_ballistic_conductance_per_fOhm_m2": {"lower grain": 1.75, "upper grain": 1.52}, "percent_of_channels_reflected": {"lower grain": 60.2, "upper grain": 54.2}, "percent_that_must_reflect_for_want_of_a_channel_at_the_same_wavevector_of_this_cell": {"lower grain": 13.0, "upper grain": 1.0}, "change_in_the_resistance_on_every_other_k_point_percent": -0.8}}, "its_range_across_methods_as_percent_of_their_mean": 1.1, "resistivity_that_one_such_boundary_across_a_line_every_10_nm_would_add_uOhm_cm": {"r²SCAN": 8.14, "PBEsol": 8.14, "LAK": 8.23}, "resistance_over_that_of_a_wall_that_scatters_every_electron_at_random": {"r²SCAN": 1.3, "PBEsol": 1.3, "LAK": 1.3}, "copper_by_the_same_methods": {"of": "the mean of six asymmetric high-angle grain boundaries", "specific_resistance_fOhm_m2": {"r²SCAN": 0.185, "PBEsol": 0.184, "LAK": 0.19}, "this_one's_over_that": {"r²SCAN": 4.4, "PBEsol": 4.4, "LAK": 4.3}}, "another_form_of_this_boundary": {"about": "In r²SCAN, the next form, as the relaxation's mesh ranked them.", "energy_J_m2": 2.17, "specific_resistance_fOhm_m2": 0.79}, "the_boundary": {"about": "In r²SCAN, against the perfect crystal with as many atoms. An atom is disturbed if its dozen or so nearest neighbours lie, as a root mean square, over 0.26 Å from their places on either side.", "repeat's_area_A2": 93.0, "excess_volume_A3_per_A2": 0.34, "disturbed_atoms_per_nm2": 33.3, "thickness_of_their_layer_A": 5.7, "change_in_pairs_within_3.24_A_per_nm2": {"Ru–Ru": -17.2}, "shortest_distances_A": {"Ru–Ru": {"here": 2.32, "in_the_bulk": 2.64}}, "roomiest_hole's_distance_to_its_atoms_A": {"here": 2.16, "in_the_bulk": 1.89}}, "structure": {"repeat_in_the_plane_A": [[7.1544, 0.0, 0.0], [0.511, 13.0003, 0.0]], "lower_crystal": {"fills_the_heights_below_A": 0.0, "vectors_A": [[-7.1544, 0.0, 0.0], [-0.511, -13.0003, 0.0], [1.5331, 6.1656, 0.2911]], "atoms_A": [["Ru", 1.533, 2.489, -0.752], ["Ru", 2.044, 5.014, -0.121]]}, "atoms_between_A": [["Ru", 5.617, 7.991, 0.128], ["Ru", 3.578, 11.187, 0.173], ["Ru", 6.644, 1.156, 0.418], ["Ru", 4.599, 4.343, 0.463], ["Ru", 1.024, 7.312, 0.697], ["Ru", 6.131, 10.505, 0.745], ["Ru", 2.044, 0.478, 0.993], ["Ru", 7.154, 3.676, 1.036], ["Ru", 3.58, 6.65, 1.285], ["Ru", 1.534, 9.847, 1.338], ["Ru", 5.117, 12.813, 1.575], ["Ru", 2.556, 3.003, 1.625], ["Ru", 6.134, 5.978, 1.862], ["Ru", 4.088, 9.174, 1.921], ["Ru", 0.504, 12.157, 2.154], ["Ru", 5.113, 2.337, 2.211], ["Ru", 1.535, 5.307, 2.443], ["Ru", 6.645, 8.523, 2.501], ["Ru", 3.079, 11.474, 2.74], ["Ru", 0.513, 1.667, 2.789], ["Ru", 4.091, 4.642, 3.038], ["Ru", 2.048, 7.835, 3.069], ["Ru", 5.611, 10.819, 3.328], ["Ru", 3.084, 1.004, 3.375], ["Ru", 6.638, 3.976, 3.602], ["Ru", 4.603, 7.18, 3.674], ["Ru", 1.031, 10.143, 3.905], ["Ru", 5.622, 0.334, 3.969], ["Ru", 2.065, 3.295, 4.188], ["Ru", 7.148, 6.49, 4.221], ["Ru", 1.542, 12.661, 4.483], ["Ru", 3.571, 9.489, 4.502], ["Ru", 4.613, 2.633, 4.79], ["Ru", 2.567, 5.849, 4.816], ["Ru", 6.128, 8.808, 5.066], ["Ru", 4.093, 12.005, 5.177], ["Ru", 7.175, 1.974, 5.399], ["Ru", 5.095, 5.154, 5.427], ["Ru", 1.502, 8.143, 5.616], ["Ru", 6.651, 11.305, 5.669], ["Ru", 0.552, 4.511, 5.932], ["Ru", 2.523, 1.3, 5.935], ["Ru", 4.122, 7.47, 6.274], ["Ru", 2.058, 10.656, 6.306], ["Ru", 3.061, 3.799, 6.583], ["Ru", 5.167, 0.59, 6.594], ["Ru", 6.585, 6.83, 6.764], ["Ru", 4.593, 10.006, 6.885], ["Ru", 0.988, 12.95, 6.967], ["Ru", 5.652, 3.146, 7.186], ["Ru", 2.12, 6.072, 7.378], ["Ru", 7.188, 9.264, 7.499], ["Ru", 3.606, 12.307, 7.805], ["Ru", 2.522, 8.674, 7.891], ["Ru", 0.991, 2.418, 7.916], ["Ru", 4.55, 5.49, 8.028], ["Ru", 3.651, 1.864, 8.121], ["Ru", 6.255, 11.491, 8.273], ["Ru", 7.246, 4.862, 8.363], ["Ru", 5.159, 7.977, 8.85], ["Ru", 0.577, 7.27, 8.978], ["Ru", 2.646, 4.022, 9.189], ["Ru", 5.957, 1.544, 9.233], ["Ru", 1.18, 12.69, 9.323], ["Ru", 3.817, 10.277, 9.403], ["Ru", 1.18, 10.155, 10.152], ["Ru", 5.168, 12.447, 10.21], ["Ru", 2.764, 8.006, 10.243], ["Ru", 7.269, 3.526, 10.256], ["Ru", 5.736, 5.805, 10.301], ["Ru", 2.987, 1.466, 10.336], ["Ru", 4.68, 3.461, 10.93], ["Ru", 5.741, 10.001, 11.053], ["Ru", 2.733, 12.091, 11.105], ["Ru", 7.233, 7.911, 11.16], ["Ru", 3.229, 5.627, 11.176], ["Ru", 0.655, 1.258, 11.287], ["Ru", 7.258, 11.952, 11.828], ["Ru", 4.729, 7.667, 11.861], ["Ru", 2.129, 3.327, 11.886], ["Ru", 5.219, 1.145, 12.003], ["Ru", 3.2, 9.75, 12.036], ["Ru", 0.622, 5.45, 12.04], ["Ru", 4.764, 11.796, 12.748], ["Ru", 2.135, 7.462, 12.759], ["Ru", 6.739, 3.146, 12.786], ["Ru", 5.229, 5.275, 12.829], ["Ru", 0.665, 9.646, 12.905], ["Ru", 2.693, 0.942, 12.96], ["Ru", 4.217, 2.971, 13.596], ["Ru", 2.19, 11.635, 13.622], ["Ru", 6.778, 7.295, 13.658], ["Ru", 5.257, 9.434, 13.735], ["Ru", 2.683, 5.105, 13.743], ["Ru", 0.119, 0.759, 13.763], ["Ru", 4.227, 7.121, 14.466], ["Ru", 6.782, 11.45, 14.483], ["Ru", 1.654, 2.79, 14.501], ["Ru", 7.291, 4.923, 14.619], ["Ru", 2.689, 9.26, 14.63], ["Ru", 4.74, 0.595, 14.631], ["Ru", 4.221, 11.274, 15.353], ["Ru", 1.666, 6.94, 15.358], ["Ru", 6.267, 2.607, 15.362], ["Ru", 4.731, 4.742, 15.494], ["Ru", 7.294, 9.085, 15.508], ["Ru", 2.173, 0.409, 15.514], ["Ru", 6.265, 6.766, 16.206], ["Ru", 3.707, 2.429, 16.221], ["Ru", 1.665, 11.096, 16.244], ["Ru", 4.734, 8.898, 16.347], ["Ru", 2.18, 4.565, 16.369], ["Ru", 6.777, 0.228, 16.385]], "upper_crystal": {"fills_the_heights_above_A": 16.729, "vectors_A": [[-2.5551, -4.3334, 0.0], [4.5993, -4.3334, 0.0], [-2.5552, -0.1788, 0.8679]], "atoms_A": [["Ru", 4.221, 11.274, 15.355], ["Ru", 4.732, 8.899, 16.367]]}}, "run_times": ["r²SCAN relaxation of the bulk, in our DFT code (2 atoms): 11 s on 16 vCPUs (AMD EPYC).", "r²SCAN relaxation of the two strained crystals, in our DFT code (2 atoms): 31 s on one H100.", "search for the boundary's low forms, on the learned potentials NEP89, PET-MAD-XS and PET-MAD, 3 runs: 1,911 to 1,998 s each on 32 vCPUs (AMD EPYC).", "r²SCAN relaxation of a form of the boundary, in our DFT code, 5 runs (214 to 220 atoms): 250 to 869 s each on 16 vCPUs (AMD EPYC 9R45, Intel Xeon).", "r²SCAN single points of the grains' perfect crystals, in our DFT code, 2 runs (2 atoms): 12 to 91 s each on 16 vCPUs (Intel Xeon, Intel Xeon 6975P-C).", "r²SCAN single point of the bicrystal, in our DFT code, 2 runs (214 to 220 atoms): 4,162 to 4,767 s each on 32 vCPUs (AMD EPYC, Intel Xeon).", "PBEsol relaxation of the bulk, in our DFT code (2 atoms): 8 s on 16 vCPUs (AMD EPYC).", "PBEsol single point of the bicrystal, in our DFT code (220 atoms): 4,084 s on 32 vCPUs (Intel Xeon).", "PBEsol single points of the grains' perfect crystals, in our DFT code (2 atoms): 38 s on 16 vCPUs (Intel Xeon 6975P-C).", "RPBE relaxation of the bulk, in our DFT code (2 atoms): 9 s on 16 vCPUs (AMD EPYC).", "RPBE single point of the bicrystal, in our DFT code (220 atoms): 1,633 s on 32 vCPUs (AMD EPYC).", "RPBE single points of the grains' perfect crystals, in our DFT code (2 atoms): 42 s on 16 vCPUs (Intel Xeon 6975P-C).", "r²SCAN transmission in our DFT code, 2 runs (313 to 319 atoms): 259 to 280 s each on one H100.", "PBEsol transmission in our DFT code (319 atoms): 215 s on one H100.", "LAK transmission in our DFT code (319 atoms): 359 s on one H100."]}